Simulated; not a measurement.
{"formula": "ScAu2", "space_group": "I4/mmm", "property": "relaxed structure and ground state", "method": {"name": "PBEsol", "program": "dft", "in_general": "The crystal is relaxed with density functional theory in a plane-wave PAW code, using PBEsol, a GGA functional, with spin. DFT starts from a learned potential's guess (PET-MAD or PET-OMat) where that lies near the starting structure, and from the starting structure too where the guess goes far. A few collinear magnetic orders are tried wherever a moment survives, and the relaxation keeps the starting symmetry unless such an order lowers it. All this is at 0 K, for perfectly ordered crystals, without zero-point energy, spin–orbit coupling, a Hubbard U or long-range dispersion forces."}, "structure": {"cell": {"a": 3.509, "c": 8.689}, "sites": [["Sc", "2a", 0, 0, 0], ["Au", "4e", 0, 0, 0.3363]], "relaxed_in": "PBEsol", "starting_structure": "a calculated one from the Materials Project", "before_relaxation": {"space_group": "I4/mmm", "cell": {"a": 3.544, "c": 8.777}, "sites": [["Sc", "2a", 0, 0, 0], ["Au", "4e", 0, 0, 0.3369]]}}, "values": {"volume_Å3_per_atom": 17.83, "density_g_per_cm3": 13.62, "formation_energy_eV_per_atom": -0.855, "band_gap_eV": 0.0, "magnetic_order": "none"}, "notes_on_the_results": {"notes": ["Relaxed ScAu₂: space group I4/mmm, 3 atoms in the primitive cell, 17.83 Å³ per atom, 13.62 g/cm³", "Neighbours: Sc has 10 Au (8 at 2.86 and 2 at 2.92 Å) and 4 Sc at 3.51 Å. Au has 5 Au (1 at 2.84 and 4 at 2.90 Å) and 5 Sc (4 at 2.86 and 1 at 2.92 Å).", "Formation energy: −0.855 eV per atom, from hcp Sc (space group P6_3/mmc) and fcc Au (space group Fm-3m).", "Magnetism: no moments. No lower state came from starting with parallel spins.", "Band gap (PBEsol): none, so it is a metal. The density of states at the Fermi level, averaged over about 0.1 eV, is 0.35 per eV per atom."]}, "run_times": {"this_calculation": ["PBEsol single point, 4 runs (3 atoms): from 3 s (200 k-points, spin-polarised) to 3 s (576 k-points, spin-polarised, light settings) on 4 vCPUs (AMD EPYC), summing to 12 s.", "PBEsol relaxation, 2 runs (3 atoms, 6 steps): 5 s (864 k-points) and 12 s (4,000 k-points) on 4 vCPUs (AMD EPYC).", "PBEsol single point with band energies (3 atoms, 864 k-points, bands at 348 k-points): 6 s on 4 vCPUs (AMD EPYC).", "Together these used 2.3 vCPU-minutes."]}}